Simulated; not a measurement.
{"formula": "K2LiNiCl6", "space_group": "R-3m", "property": "plasma frequency and Fermi velocity", "method": {"name": "r²SCAN+U (U = 2.4 eV on Ni)", "program": "The DFT code and BoltzTraP2 26.3.1", "known_error": "In our tests on 28 metals, its plasma frequencies missed the measured ones by 13% in the median and were mostly too high, most of all in the magnets Fe and FeSn, at 1.7 and 2.6 times the measured."}, "notes": ["BoltzTraP2 interpolated the bands from 144 irreducible k-points. The sums over the Fermi surface are at 300 K, without spin–orbit coupling. The plasma frequency is Drude's, unscreened. All electrons are taken to have one mean free path λ, which isn't calculated. Correlations that make electrons heavier are left out.", "These figures depend on the U, and this method can leave a real Mott insulator metallic.", "These are the figures of the magnetic order that is given, and can change much with that order.", "The remaining notes are on the crystal's structure and ground state.", "r²SCAN+U can choose the wrong magnetic order, or give one to a crystal that really has none."], "caution": "Some of these results are doubtful; see the notes after them.", "values": {"plasma_frequency_eV": 1.06, "rms_fermi_velocity_1e5_m_per_s": 2.09, "resistivity_times_mean_free_path_1e-16_ohm_m2": 96.5, "lowest_plasma_frequency_eV": 0.06, "highest_plasma_frequency_eV": 1.29, "resistivity_times_mean_free_path_along_best_axis_1e-16_ohm_m2": 64.4, "resistivity_times_mean_free_path_along_worst_axis_1e-16_ohm_m2": null, "spin_polarisation_of_current_percent": 100}, "structure": {"cell": {"a": 6.775, "c": 35.314}, "sites": [["K", "6c", 0, 0, 0.1239], ["K", "6c", 0, 0, 0.2982], ["Li", "6c", 0, 0, 0.4152], ["Ni", "3a", 0, 0, 0], ["Ni", "3b", 0, 0, 0.5], ["Cl", "18h", 0.1609, 0.8391, 0.4617], ["Cl", "18h", 0.1624, 0.8376, 0.0395]], "relaxed_in": "r²SCAN+U (U = 2.4 eV on Ni)", "starting_structure": "a calculated one from the Alexandria database"}, "ground_state": {"method": "r²SCAN+U", "program": "dft", "energy_above_hull_meV_per_atom": 65, "magnetic_order": "ferromagnetic", "kind_of_order_is_decided_in_this_method": false}, "notes_on_the_results": {"notes": ["The plasma frequency is 1.29 eV in the ab plane and 0.06 along c, with a root mean square of 1.06.", "The resistivity times λ is 64.4 × 10⁻¹⁶ Ω m² in the ab plane and 22000 along c, with a harmonic mean of 96.5. A product of over 999 isn't given as a value, since it is only rough, and the k-mesh's noise can make it far too low.", "The mean plasma frequency is 1.06 eV for the majority spin and 0.01 eV for the minority spin, which add in squares. In these sums the two spins have 0.23 and 0.00 states per eV and atom. With one relaxation time, the current's spin polarisation is 100%, in favour of the majority spin.", "A plasma frequency under 0.2 eV may be mostly the k-mesh's noise.", "In this method it has few carriers, whose number rests on a slight overlap of the bands, so these figures are only rough.", "The remaining notes are on the crystal's structure and ground state.", "The magnetic order is undecided, since the lowest states are too close to rank with confidence.", "The crystal comes out as a metal with its U, which suits insulators: a U favours moments, and an order of charges or orbitals that would open a gap can be missed."]}, "run_times": {"this_property": ["r²SCAN+U single point with band energies, 5 runs (20 atoms, 242 k-points, spin-polarised): from 34 s (bands at 28 k-points) to 2.5 min (bands at 320 k-points) on 16 vCPUs (Intel Xeon), summing to 7.5 min.", "BoltzTraP2, band interpolation and Boltzmann transport, 3 runs (20 atoms, 16 bands): from 4 s (28 irreducible k-points) to 4 s (144 irreducible k-points) on 4 vCPUs (AMD EPYC), summing to 12 s.", "Together these used 2.0 vCPU-hours."]}}